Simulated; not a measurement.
{"formula": "Mg8Pd2Si", "space_group": "C2/m", "property": "orbital make-up of the electronic states", "method": {"name": "r²SCAN, with Löwdin's projections of the states", "program": "our DFT code", "known_error": "In our tests on 61 crystals, our DFT code and VASP agreed within 0.05 eV on a centre and 1 point on a share nine times in ten, but another choice of orbitals often changes a share by 10 to 60% of itself, and typically moves a centre by 0.1 eV, or by 0.3 for an early metal's d and 0.7 for a metal's p."}, "notes": ["Our DFT code projects the states on free atoms' orbitals, made orthogonal by Löwdin's method, and our own script averages over energy, so counts and shares are approximate.", "A shell's centre is the mean energy of the middle 80% of its filled states, over all its element's atoms, and its marks are the means around their 10% and 90% points. Its count includes its share of the bonds, so a formally empty shell has one too.", "Energies are from the Fermi level, and states are counted down to −12 eV, or −17 for Si 3p. A shell may have gaps between its marks, so its centre is a mean and needn't be a level. Weight in a distant band can pull a mark far out, and the centre too.", "Densities of states are of both spins, and are converged to about 5%, except beside narrow peaks and in dips. Those at the Fermi level are averaged over about 0.1 eV, so beside a steep edge they take in its tail."], "caution": "Some of these results are doubtful; see the notes after them.", "structure": {"cell": {"a": 15.774, "b": 4.472, "c": 6.482, "beta": 112.6}, "sites": [["Mg", "4i", 0.1047, 0, 0.4456], ["Mg", "4i", 0.1701, 0, 0.9439], ["Mg", "4i", 0.3022, 0, 0.7122], ["Mg", "4i", 0.4766, 0, 0.2361], ["Pd", "4i", 0.3244, 0, 0.3223], ["Si", "2a", 0, 0, 0]], "relaxed_in": "r²SCAN", "starting_structure": "a calculated one from the Alexandria database"}, "values": {"filled_shells": {"Pd 4d": {"electrons_per_atom": 9.7, "centre_eV": -3.44, "lower_mark_eV": -4.1, "upper_mark_eV": -2.7}, "Si 3p": {"electrons_per_atom": 4.4, "centre_eV": -2.74, "lower_mark_eV": -5.0, "upper_mark_eV": -1.0}}, "states_at_the_fermi_level_per_eV_per_atom": 0.32, "mean_states_per_eV_per_atom_in_ranges_from_the_fermi_level": {"−1.5 to 0 eV": 0.31, "−0.3 to 0 eV": 0.33, "0 to 0.3 eV": 0.32, "0 to 1.5 eV": 0.31}, "shares_at_the_fermi_level_percent": {"Si 3p": 10, "Pd 4d": 5, "the rest": 85}, "states_at_the_fermi_level_per_eV_per_atom_of_its_element": {"Pd 4d": 0.09, "Si 3p": 0.36}}, "ground_state": {"method": "r²SCAN", "program": "our DFT code", "energy_above_hull_meV_per_atom": 53, "magnetic_order": "none"}, "notes_on_the_results": {"notes": ["Within 1.5 eV of the Fermi level the density of states, per eV and atom and averaged over about 0.1 eV, is highest (0.37) at −1.30 eV. Within 1.5 eV of the Fermi level it is lowest (0.27) at −0.45 eV.", "The rest of the states lies in shells that aren't named, such as most elements' outer s, or in no orbital, as between the atoms. At the Fermi level it is so large that the named shells are a poor description. Most metals' empty p shells aren't projected on, so their neighbours' counts and shares take in part of that weight."]}, "run_times": {"this_property": ["Our DFT code, r²SCAN single point with density of states (11 atoms, 384 k-points, 2,475-point k-mesh for the density of states): 56 s on 16 vCPUs (AMD EPYC)."]}}